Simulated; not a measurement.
{"formula": "La2Pd3Au", "space_group": "Fmmm", "property": "optical response and colour of a metal", "method": {"name": "r²SCAN", "program": "dft", "known_error": "In our tests on 21 metals, its reflectance near 633 nm missed the measured one by 4 percentage points in the median, but by 19 to 28 in copper, TiN and AuAl₂, and in an earlier test by 38 in VN."}, "notes": ["The spectrum is that of independent particles, without local fields or spin–orbit coupling. The free electrons' damping isn't calculated, but taken as 0.1 eV. The transitions between bands are smeared by 0.1 eV, and their lifetimes, which would smooth peaks and dips, are left out.", "A reflectance is a flat surface's at normal incidence, and the colour is that of its mirror reflection in daylight. They and ε are means over polarisations. The film is free-standing and has that mean ε, and the sunlight is AM1.5G. The sphere is far smaller than the wavelength, and a value for a range is a mean over photon energy. The dip is the lowest clear local minimum from 390 to 750 nm, and its place is only rough.", "r²SCAN misplaces the f levels of La, so the transitions from or to them are unreliable.", "The lowest plasmon is taken as the first energy at which ε₁ rises through zero with an ε₂ under 2, or under 5 if that zero is sharp. The strongest peak of energy loss can lie far higher. Over 8 eV ε₁ often grazes zero, so the plasmon can be many eV wide, and another zero could have counted. Its energy hasn't been tested against measurement."], "structure": {"cell": {"a": 7.588, "b": 9.654, "c": 15.129}, "sites": [["La", "8f", 0.25, 0.25, 0.25], ["La", "8g", 0.248, 0, 0], ["Pd", "8i", 0, 0, 0.1535], ["Pd", "16m", 0, 0.2466, 0.4122], ["Au", "8i", 0, 0, 0.3303]], "relaxed_in": "r²SCAN", "starting_structure": "a calculated one from the Alexandria database"}, "values": {"unscreened_plasma_energy_of_free_electrons_eV": 3.59, "least_unscreened_plasma_energy_over_polarisations_eV": 3.15, "polarisation_of_plasmon_and_onset": "along b", "lowest_plasmon_eV": 10.0, "interband_onset_eV": null, "reflectance_percent": {"450 nm": 50, "550 nm": 46, "633 nm": 45, "650 nm": 45}, "permittivity_at_633_nm": {"ε1": 4.9, "ε2": 16}, "dip_in_reflectance": {"wavelength_nm": 730, "reflectance_percent": 45}, "interband_ε2": {"0.5 eV": 30, "0.75 eV": 30, "1 eV": 24, "1.25 eV": 16, "1.5 eV": 13, "2 eV": 15, "3 eV": 13, "5 eV": 7.2}, "colour_CIELAB": {"L*": 74, "a*": 0, "b*": -3, "C*": 3}, "sunlight_absorbed_by_an_opaque_piece_percent": 48, "daylight_through_a_10_nm_film_percent": 28, "width_of_hyperbolic_range_eV": 0.0, "absorption_of_a_small_sphere_in_water_um2_per_um3": {"400 to 700 nm": 15, "700 to 1350 nm": 7.4}, "mean_interband_ε2_from_800_to_2500_nm": 23}, "ground_state": {"method": "r²SCAN", "program": "dft", "energy_above_hull_meV_per_atom": 63, "magnetic_order": "none"}, "notes_on_the_results": {"notes": ["The free electrons' plasma energy is 3.59 eV (3.1 along a, 3.9 along b and 3.6 along c). The plasmon is given for light polarised along b, where the crystal conducts best. That polarisation's ε₁ first rises through zero at 1.67 eV, but with an ε₂ of 12 that is too damped to count as a plasmon. The lowest zero that is sharp, or has little loss, is the plasmon at 10.00 eV.", "Up to 8 eV, the mean ε₂ of the transitions between bands has a local peak of 17 at 2.6 eV. For light polarised along b, the ε₂ of the transitions between bands is already over 1 at 0.3 eV, the lowest energy that is looked at, so no onset is given. A clear window, in which it stays under 1 just above the plasmon, is looked for only where the plasmon lies under 5 eV.", "At 633 nm, depending on the polarisation, it reflects 45% along a, 44% along b and 47% along c, a contrast of 3 points.", "The absorption of a small sphere of it in water has no strong, clear peak between 0.5 and 5 eV, but rises to 70 μm² per μm³ by 5 eV. The sphere's plasmon needs ε₁ near −3.5 and a small ε₂.", "From 0.83 eV to 1.66 eV, ε₁ is negative for one polarisation and positive for another, and that is the widest of several such stretches. But to count as hyperbolic it has to be larger in size than ε₂ in both, and no such range is 0.05 eV wide. Within that stretch it comes nearest at 1.39 eV, where ε is 8.2 + 15i along a, −7.2 + 13i along b and −0.38 + 15i along c.", "The remaining notes are on the crystal's structure and ground state.", "Another structure of this formula, one from Alexandria in space group Pnma, lies 13 meV per atom below the crystal."]}, "run_times": {"this_property": ["r²SCAN single point with independent-particle optics (12 atoms, 245 k-points, 253 bands, k·p interpolation between the k-points): 4.7 min on 4 vCPUs (AMD EPYC)."]}}